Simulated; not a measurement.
{"formula": "C8H20I4N2O2Pb", "space_group": "C2/c", "property": "electric field gradients and quadrupole couplings", "method": {"name": "r²SCAN+rVV10", "program": "dft", "known_error": "In our tests on 74 crystals, 83 quadrupole couplings of various elements lay typically 10% from the measured ones, and within 25% four times in five, though small ones can be far off."}, "notes": ["The gradients are for atoms at rest. Vzz is the tensor's principal value of largest size. A coupling is the size of eQVzz/h, for the isotope's tabulated quadrupole moment Q (Stone, IAEA, INDC(NDS)-0833, 2021). A site's number counts its element's sites in the structure's order.", "Spin–orbit coupling is left out, which can move the gradients at and beside Pb and I. In our tests it moved some heavy elements' by next to nothing, and Bi's in Bi₂Se₃ by over half.", "We haven't compared a gradient at Pb with measurement, so the known error doesn't cover it.", "Our tests had no ²H, and no ¹⁴N in a molecule. Where water or a CH₃, NH₃ or NH₄ group turns, a measured coupling is an average, and can be far smaller.", "The remaining notes are on the crystal's structure and ground state.", "The gap in r²SCAN+rVV10 is typically 20 to 30% too narrow, by our tests.", "With spin–orbit coupling a gap in r²SCAN+rVV10 is usually too narrow, so it needn't be nearer the real one than the gap without."], "caution": "Some of these results are doubtful; see the notes after them.", "structure": {"cell": {"a": 9.364, "b": 8.667, "c": 23.023, "beta": 94.58}, "sites": [["N", "8f", 0.0821, 0.2147, 0.1111], ["H", "8f", 0.007, 0.0988, 0.183], ["H", "8f", 0.0395, 0.318, 0.1243], ["H", "8f", 0.0662, 0.0223, 0.6273], ["H", "8f", 0.0848, 0.1775, 0.5246], ["H", "8f", 0.1194, 0.3177, 0.0309], ["H", "8f", 0.1386, 0.1133, 0.0335], ["H", "8f", 0.1422, 0.2964, 0.4681], ["H", "8f", 0.1884, 0.2117, 0.127], ["H", "8f", 0.1984, 0.0269, 0.8763], ["H", "8f", 0.2064, 0.1768, 0.3813], ["Pb", "4e", 0, 0.6085, 0.25], ["C", "8f", 0.0057, 0.0817, 0.136], ["C", "8f", 0.0737, 0.2104, 0.046], ["C", "8f", 0.081, 0.1924, 0.4775], ["C", "8f", 0.1451, 0.0743, 0.3924], ["O", "8f", 0.1448, 0.06, 0.4539], ["I", "8f", 0.0537, 0.3962, 0.8896], ["I", "8f", 0.2372, 0.3427, 0.2514]], "relaxed_in": "r²SCAN+rVV10", "starting_structure": "a measured one from the Crystallography Open Database"}, "values": {"sites": {"N": {"Vzz_1e21_V_per_m2": -1.32, "asymmetry": 0.92, "isotope": "14N", "quadrupole_coupling_size_MHz": 0.652, "highest_NQR_line_MHz": 0.638}, "H1": {"Vzz_1e21_V_per_m2": 2.66, "asymmetry": 0.07, "isotope": "2H", "quadrupole_coupling_size_MHz": 0.184, "highest_NQR_line_MHz": 0.141}, "H2": {"Vzz_1e21_V_per_m2": 2.78, "asymmetry": 0.02, "isotope": "2H", "quadrupole_coupling_size_MHz": 0.192, "highest_NQR_line_MHz": 0.145}, "H3": {"Vzz_1e21_V_per_m2": 2.66, "asymmetry": 0.08, "isotope": "2H", "quadrupole_coupling_size_MHz": 0.184, "highest_NQR_line_MHz": 0.141}, "H4": {"Vzz_1e21_V_per_m2": 2.7, "asymmetry": 0.07, "isotope": "2H", "quadrupole_coupling_size_MHz": 0.187, "highest_NQR_line_MHz": 0.143}, "H5": {"Vzz_1e21_V_per_m2": 2.66, "asymmetry": 0.07, "isotope": "2H", "quadrupole_coupling_size_MHz": 0.184, "highest_NQR_line_MHz": 0.141}, "H6": {"Vzz_1e21_V_per_m2": 2.65, "asymmetry": 0.06, "isotope": "2H", "quadrupole_coupling_size_MHz": 0.183, "highest_NQR_line_MHz": 0.14}, "H7": {"Vzz_1e21_V_per_m2": 2.56, "asymmetry": 0.06, "isotope": "2H", "quadrupole_coupling_size_MHz": 0.177, "highest_NQR_line_MHz": 0.136}, "H8": {"Vzz_1e21_V_per_m2": 2.82, "asymmetry": 0.03, "isotope": "2H", "quadrupole_coupling_size_MHz": 0.195, "highest_NQR_line_MHz": 0.148}, "H9": {"Vzz_1e21_V_per_m2": 2.76, "asymmetry": 0.07, "isotope": "2H", "quadrupole_coupling_size_MHz": 0.19, "highest_NQR_line_MHz": 0.146}, "H10": {"Vzz_1e21_V_per_m2": 2.55, "asymmetry": 0.06, "isotope": "2H", "quadrupole_coupling_size_MHz": 0.176, "highest_NQR_line_MHz": 0.135}, "Pb": {"Vzz_1e21_V_per_m2": -4.47, "asymmetry": 0.71}, "C1": {"Vzz_1e21_V_per_m2": 4.06, "asymmetry": 0.14}, "C2": {"Vzz_1e21_V_per_m2": 3.99, "asymmetry": 0.17}, "C3": {"Vzz_1e21_V_per_m2": 3.68, "asymmetry": 0.37}, "C4": {"Vzz_1e21_V_per_m2": 3.71, "asymmetry": 0.33}, "O": {"Vzz_1e21_V_per_m2": -19.0, "asymmetry": 0.85, "isotope": "17O", "quadrupole_coupling_size_MHz": 11.8, "highest_NQR_line_MHz": 3.18}, "I1": {"Vzz_1e21_V_per_m2": 13.3, "asymmetry": 0.86, "Vzz_axis": "at 79° to the line to its nearest atom, an H", "isotope": "127I", "quadrupole_coupling_size_MHz": 222, "highest_NQR_line_MHz": 60.1}, "I2": {"Vzz_1e21_V_per_m2": 35.2, "asymmetry": 0.08, "Vzz_axis": "towards a neighbouring Pb", "isotope": "127I", "quadrupole_coupling_size_MHz": 586, "highest_NQR_line_MHz": 175}}}, "ground_state": {"method": "r²SCAN+rVV10", "program": "dft", "energy_above_hull_meV_per_atom": 132, "magnetic_order": "none"}, "notes_on_the_results": {"notes": ["By Löwdin's projections, I1's p orbital along the axis of Vzz holds 1.76 electrons, and the two across it 1.90 each on average; I2's p orbital along the axis of Vzz holds 1.61 electrons, and the two across it 1.93 each on average. These counts move charge from anions to cations, so they compare only between sites with like neighbours, and to about 0.03 electron. In our tests such counts followed large changes of a gradient, but not always those of about 10%.", "Where the asymmetry is near 1, Vzz's sign and axis say little.", "The remaining notes are on the crystal's structure and ground state.", "The ground state's band edges weren't searched for again with spin–orbit coupling, so its gap with that may be too wide."]}, "run_times": {"this_property": ["r²SCAN+rVV10 single point with electric field gradients (74 atoms, 50 k-points): 36 s on 16 vCPUs (AMD EPYC).", "r²SCAN+rVV10 single point (74 atoms, 50 k-points): 53 s on 16 vCPUs (AMD EPYC).", "Together these used 24 vCPU-minutes."]}}